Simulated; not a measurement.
{"subject": "Diffusion of one Au adatom on Au(111) under 1.5% of biaxial tension", "series": ["Adatoms on Au(111) under 1.5% of biaxial tension, in which the adatom changes", "Au adatoms on Au(111), under strain, in which the biaxial strain changes"], "substrate": "The cell has Au₆₄ and one adatom, in 11.77 × 11.77 Å at 60°, and is 22.6 Å high. It was cut from the fcc crystal (a = 4.101 Å in r²SCAN+rVV10), with close-packed rows along x, and its lowest 32 atoms are held. The clean slab was relaxed in each semilocal method, also from one random shake, which found nothing lower by over 0.02 eV. No other reconstruction was tried, whatever the real face does.", "method": {"r²SCAN+rVV10": "Plane-wave PAW in the DFT code, with a cutoff of 450 eV (the middle of a smooth one), 3 × 3 k-points centred on Γ, Gaussian smearing of 0.15 eV extrapolated to zero, and a dipole correction. Sites and saddles were run without spin, unless a test of each found a lower magnetic state. Each site and saddle is converged to 0.03 eV/Å on DFT's own forces, and each saddle's DFT curvature along its path is negative or nearly zero, unless a doubt says otherwise. Forces had an SCF tolerance of 1e-6 eV an atom, which is looser than the default. Each energy had the default, and the program's search for lower electronic states.", "PBEsol": "Converged in the same way at its own lattice constant (-0.4%), with a cutoff of 420 eV. Its points began at r²SCAN+rVV10's, and it had no search of its own for other sites or paths.", "RPBE": "Converged in the same way at its own lattice constant (+2.4%), with a cutoff of 420 eV. Its points began at r²SCAN+rVV10's, and it had no search of its own for other sites or paths.", "search": "The learned potential PET-MAD-S v1.6.0, corrected to this case's 9 r²SCAN+rVV10 points, proposed the structures. From 6 unlike places it found 2 sites and traced 2 paths between sites, and 4 exchanges with one surface atom, of which DFT followed the lowest if it came within about 0.6 eV of the hops. Every energy here is DFT's, but which sites a saddle joins, and the stability of each point in other directions, rest on that corrected potential.", "left_out": "The energies have no zero-point or thermal part, and no spin–orbit coupling. The cell is neutral, and the surface has no defects but those named."}, "known_errors": ["No measurement on a strained, capped, alloyed or partly covered metal was compared. Against 87 measured barriers on flat faces, mostly of metals, r²SCAN+rVV10's median error is 26% (0.08 eV), more often too high than too low, which misses our mark of 20%. Between cases that share an adatom or a substrate and differ by over 0.1 eV, it has the right order in 169 of 186 pairs, with a mean error of 47% of the mean difference. The measurements have errors too, and those of different laboratories sometimes differ severalfold. On the 67 that all three have, the median errors are 25% in r²SCAN+rVV10, 26% in PBEsol and 19% in RPBE.", "Against 26 measured adsorption energies of metal atoms, nearly all on metals, r²SCAN+rVV10's median error is 26% (0.53 eV; always guessing the measured median gives 15%), and it binds too strongly in 21. That misses our mark of 10%.", "A harder search from other starts, begun on another potential, was made for 24 random cases of this sort. It changed none of 31 barriers by over 0.03 eV, and 2 more had a value in only one of the searches. Rearranged structures are only met by chance, and it met one over 0.1 eV below the usual search's lowest in 1 of those cases. In one its lowest site was 1.6 eV (20%) higher.", "In 15 random cases on flat metals, two more layers with a finer k-mesh and more vacuum changed barriers by a mean of 0.01 eV (2% of their mean size) and at most 0.03 eV, and adsorption energies by a mean of 0.04 eV (1% or less of their mean size) and at most 0.14 eV. In 1 case the larger cell gave no barrier. In one more the two cells' lowest sites were unlike structures, 2.8 eV apart.", "In 11 random cases on flat metals, a wider cell changed barriers by a mean of 0.01 eV (3% of their mean size) and at most 0.07 eV, and adsorption energies by a mean of 0.04 eV (1% of their mean size) and at most 0.11 eV. In one more the two cells' lowest sites were unlike structures, 1.1 eV apart."], "meanings": "An adsorption energy is from the clean slab and the free atom, and is negative where the atom binds. A barrier for hopping is the highest saddle on the lowest route that was found from the adatom's lowest site to a copy of it, less that site's energy. A structure counts as rearranged, and not as a site, if an atom of the slab has left its place, or if the adatom lies over 2 Å below where it would touch the slab from above (by covalent radii).", "energies_eV": {"barrier for hopping, in the easiest direction": {"r²SCAN+rVV10": 0.152, "PBEsol": 0.157, "RPBE": 0.132}, "adsorption energy": {"r²SCAN+rVV10": -3.108, "PBEsol": -2.995, "RPBE": -2.086}}, "agreement_between_methods": ["The barrier for hopping spans 0.025 eV among these 3 methods, or 17% of their mean size.", "The adsorption energy spans 1.022 eV among these 3 methods, or 37% of their mean size.", "They agree on the sign of each energy that more than one of them gives."], "rates_per_second": {"about": "At 25, 100, 250 and 400 °C, for crossing one copy of that saddle from the site that its barrier counts from, by transition-state theory with no tunnelling or recrossing. Every method takes r²SCAN+rVV10's prefactors, which treat the adatom alone, on a held slab, as a quantum harmonic oscillator. The prefactors haven't been checked against measurements, and an error of 0.1 eV in a barrier changes a rate 49-fold at 25 °C and 5.6-fold at 400 °C.", "hopping, in the easiest direction": {"prefactor": "1.6e12, 1.6e12, 1.6e12, 1.6e12 (from vibrations of 2.0, 2.0 and 3.3 THz at the site, and 2.6 and 3.3 THz across the saddle)", "note": "The barrier is under 3 kT from 250 °C in RPBE, and from 400 °C in r²SCAN+rVV10 and PBEsol. The motion is then no longer by separate hops, and the rate is only a scale.", "r²SCAN+rVV10": "4.3e9, 1.4e10, 5.5e10, 1.2e11", "PBEsol": "3.5e9, 1.2e10, 4.9e10, 1.1e11", "RPBE": "9.4e9, 2.6e10, 8.5e10, 1.6e11", "fastest_over_slowest": "2.6, 2.2, 1.7, 1.5"}}, "routes_in_r²SCAN+rVV10": {"barrier for hopping, in the easiest direction": "Routes of this height span the whole plane. On the corrected potential one of them has 2 moves, of 1.7 and 1.7 Å, and advances by (1.5, 2.5) Å."}, "sites_and_saddles_in_r²SCAN+rVV10": {"lowest site": {"place": "an fcc hollow (above no atom of the second layer)", "nearest_neighbours_A": "3 Au at 2.67", "height_over_the_clean_slab's_outermost_atom_A": 1.91, "most_displaced_atom_of_the_slab": "Au, by 0.19 Å", "adatom's_Bader_charge_e": -0.1, "adatom's_Hirshfeld_moment_muB": 0.0, "change_in_the_work_function_eV": -0.14, "atoms_around_the_adatom_A": "Au 0.00 0.00 0.00; Au -1.63 -0.94 -1.90; Au 0.00 1.88 -1.89; Au 1.63 -0.94 -1.89; Au 0.00 -3.42 -1.92; Au 2.96 1.71 -1.92; Au -2.96 1.71 -1.92"}, "saddle of the hop": {"energy_over_the_lowest_site_eV": 0.152, "place": "a bridge", "nearest_neighbours_A": "2 Au at 2.63, 1 Au at 3.00, 1 Au at 3.14", "height_over_the_clean_slab's_outermost_atom_A": 1.93, "most_displaced_atom_of_the_slab": "Au, by 0.26 Å", "adatom's_Bader_charge_e": -0.09, "adatom's_Hirshfeld_moment_muB": 0.0, "change_in_the_work_function_eV": -0.13, "adatom's_rough_share_of_the_motion_along_the_path": 0.88, "atoms_around_the_adatom_A": "Au 0.00 0.00 0.00; Au -0.94 1.46 -1.97; Au 0.80 -1.54 -1.97; Au 2.06 1.19 -1.83; Au -2.21 -1.28 -1.84; Au 0.64 0.37 -4.22"}, "other site 1": {"energy_over_the_lowest_site_eV": 0.061, "place": "an hcp hollow (above an atom of the second layer)", "nearest_neighbours_A": "3 Au at 2.68", "height_over_the_clean_slab's_outermost_atom_A": 1.97, "most_displaced_atom_of_the_slab": "Au, by 0.15 Å", "adatom's_Bader_charge_e": -0.1, "adatom's_Hirshfeld_moment_muB": 0.0, "change_in_the_work_function_eV": -0.13, "atoms_around_the_adatom_A": "Au 0.00 0.00 0.00; Au -1.60 0.93 -1.95; Au 0.00 -1.85 -1.95; Au 1.60 0.93 -1.94; Au -2.96 -1.71 -1.96; Au 0.00 3.43 -1.96; Au 2.97 -1.71 -1.96"}}, "clean_surface": {"work_function_eV": {"r²SCAN+rVV10": 5.15, "PBEsol": 5.2, "RPBE": 4.91}, "top_layer's_d_band_centre_from_the_Fermi_level_eV": {"r²SCAN+rVV10": {"Au": -3.66}}}, "free_atom": {"moment_muB": {"r²SCAN+rVV10": 1.0, "PBEsol": 1.0, "RPBE": 1.0}}, "run_times": ["r²SCAN+rVV10 relaxation of a bulk metal in the DFT code (1 atoms): 8 s on 8 vCPUs (AMD EPYC).", "r²SCAN+rVV10 relaxation of a clean slab (64 atoms): 347 s on 16 vCPUs (AMD EPYC).", "search for sites and paths on the learned potential PET-MAD-S v1.6.0 (65 atoms): 163 s on 8 vCPUs (AMD EPYC).", "r²SCAN+rVV10 single points that steer the search in the DFT code, 2 runs (65 atoms): 137 to 308 s each on 16 vCPUs (Intel Xeon).", "search for sites and paths on the learned potential PET-MAD-S v1.6.0, corrected to the DFT points so far, 2 runs (65 atoms): 184 to 275 s each on 8 vCPUs (AMD EPYC).", "r²SCAN+rVV10 points that settle a minimum, and its search for lower states, in the DFT code, 2 runs (65 atoms): 359 to 578 s each on 16 vCPUs (AMD EPYC, Intel Xeon 6975P-C).", "r²SCAN+rVV10 points that settle a saddle, and its search for lower states, in the DFT code (65 atoms): 721 s on 16 vCPUs (AMD EPYC 9755).", "r²SCAN+rVV10 single point of a clean slab, with the search for lower states, in the DFT code (64 atoms): 704 s on 16 vCPUs (Intel Xeon).", "r²SCAN+rVV10 states of a free atom in the DFT code (1 atoms): 21 s on 8 vCPUs (AMD EPYC).", "r²SCAN+rVV10 single points for the adatom's vibrations in the DFT code, 2 runs (65 atoms): 218 to 293 s each on 16 vCPUs (AMD EPYC).", "PBEsol relaxation of a bulk metal in the DFT code (1 atoms): 7 s on 8 vCPUs (AMD EPYC).", "PBEsol relaxation of a clean slab, 2 runs (64 atoms): 46 to 258 s each on 16 vCPUs (AMD EPYC, Intel Xeon).", "PBEsol single point of a clean slab, with the search for lower states, in the DFT code (64 atoms): 450 s on 16 vCPUs (Intel Xeon).", "PBEsol states of a free atom in the DFT code (1 atoms): 10 s on 8 vCPUs (AMD EPYC).", "PBEsol points that settle a minimum, and its search for lower states, in the DFT code, 2 runs (65 atoms): 247 to 337 s each on 16 vCPUs (Intel Xeon).", "PBEsol points that settle a saddle, and its search for lower states, in the DFT code (65 atoms): 248 s on 16 vCPUs (AMD EPYC).", "RPBE relaxation of a bulk metal in the DFT code (1 atoms): 7 s on 8 vCPUs (AMD EPYC).", "RPBE relaxation of a clean slab, 2 runs (64 atoms): 29 to 276 s each on 16 vCPUs (AMD EPYC).", "RPBE single point of a clean slab, with the search for lower states, in the DFT code (64 atoms): 349 s on 16 vCPUs (AMD EPYC).", "RPBE states of a free atom in the DFT code (1 atoms): 9 s on 8 vCPUs (AMD EPYC).", "RPBE points that settle a minimum, and its search for lower states, in the DFT code, 2 runs (65 atoms): 439 to 511 s each on 16 vCPUs (AMD EPYC, Intel Xeon).", "RPBE points that settle a saddle, and its search for lower states, in the DFT code (65 atoms): 372 s on 16 vCPUs (Intel Xeon)."]}